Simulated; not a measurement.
{"material": "Nb₃Ge on c-BN(110)", "family": "contacts to nitride semiconductors", "design": {"semiconductor": "c-BN", "face": "(110)", "contact": "Nb3Ge"}, "name": "Nb₃Ge on c-BN(110)", "semiconductor": "c-BN", "semiconductor_face": "(110)", "contact": "Nb3Ge", "contact_structure": "A15", "contact_space_group": "Pm-3n", "spin": "none, so any magnetic order is left out", "terminating_element": null, "segregated_element": null, "method": "Periodic cells of alternating semiconductor and contact, each with two interfaces and its own orientation of the contact, which takes the strain. The learned potential PET-MAD chose each cell's endings and arrangement. Our DFT code then relaxed all but the semiconductor's middle in r²SCAN (PAW, 480 eV). A barrier joins r²SCAN's Fermi level to the bulk's HSE06 band edges through the electrostatic potential in that middle, with spin–orbit coupling in the valence edge. It and the interface energy are means of the cell's two interfaces. The interface energy is against the bulk semiconductor and the strained contact, whose strain energy is the learned potential's, at the chemical potentials given, which are in the middle of any range that is left free, and against the pure element for any added atoms. That with no reservoir has each cell at the potentials that favour it least, of those that the two crystals allow. A relaxation has settled once its forces are under 0.12 eV/Å and the next step promises under 0.03 eV, or once they are under 0.35 eV/Å and two steps have gained under 0.03 eV.", "check_against_measurements": {"summary": "This method failed its comparison with measurements on such contacts. Against published electron barriers of 13 contacts on GaN and AlN, it was 1.16 eV off (root mean square), though studies of n-type and p-type layers differ by more than that among themselves. Within one study, the difference between two contacts was 1.00 eV off, which is worse than the 0.42 eV of predicting none. AlGaN₂, BN, most compounds and interface energies are unchecked. That comparison came before the search was made to favour stoichiometric faces, and a rerun of most of its cases was still worse than predicting none. The calculated gaps of GaN and AlN are 3.15 and 5.61 eV, against a measured 3.43 (Liu et al., MRS Proceedings) and 6.02 (Physical Review B 82, 075208, 2010). So these values are this method's, and aren't known to be a real contact's.", "properties": {}}, "notes": ["with one cell, the barrier is that of the arrangement found, and another search could give a different one", "every interface is clean and at 0 K; the search lets the outer 3 to 4 Å of each crystal mix, which for a reactive metal can take up most or all of the contact, as that may be only 11 Å thick", "the search is short and can miss the lowest arrangement, and the barriers have no image lowering or band bending", "the k-mesh is shifted to leave out the zone's centre, so states at a band's very edge aren't sampled; a negative barrier means that the Fermi level lies in the band, and its size is rough", "VASP supplied the band edges' small steps from the k-mesh to the true extrema, and the spin–orbit shift", "in choosing the cells, any more or less N than a stoichiometric face has was priced at whichever end of the semiconductor's range of chemical potentials favours it least"], "electron_barrier_eV": 2.82, "hole_barrier_eV": 2.97, "hse06_band_gap_eV": 5.78, "interface_energy_J_per_m2": 3.44, "interface_energy_with_no_reservoir_J_per_m2": 3.53, "values_are": "means over the cells", "cells_without_a_result": 0, "barrier_standard_error_eV": 0.27, "barrier_standard_error_is": "from the 0.27 eV by which such a contact's cells usually scatter", "chemical_potentials_against_the_elements_eV": {"B": -1.32, "N": -1.32, "Nb": -0.22, "Ge": -0.67}, "cells": [{"contact_face": "(110)", "contact_strains_percent": [-0.7, -0.7], "area_angstrom2": 36.9, "formula": "B60Ge6N60Nb20", "electron_barrier_eV": 2.82, "hole_barrier_eV": 2.97, "interface_energy_J_per_m2": 3.44, "k_mesh": [6, 4, 1], "largest_force_eV_per_angstrom": 0.251, "relaxation_settled": true, "thickest_mixed_layer_angstrom": 0.0, "contact_atoms": 26, "contact_atoms_over_3.6_angstrom_from_the_semiconductors": 14, "structure_from_the_learned_potential": {"lattice_angstrom": [[5.11, 0.0, 0.0], [0.0, 7.227, 0.0], [0.004, 3.612, 31.598]], "species": ["Nb", "Nb", "Ge", "Ge", "Nb", "Nb", "Nb", "Nb", "N", "N", "N", "N", "B", "B", "B", "B", "N", "B", "B", "N", "B", "B", "N", "N", "N", "N", "N", "B", "N", "B", "B", "B", "N", "B", "B", "B", "B", "N", "N", "N", "B", "N", "N", "N", "B", "N", "B", "B", "N", "N", "N", "N", "B", "B", "B", "B", "N", "N", "N", "N", "B", "B", "B", "B", "N", "N", "N", "N", "B", "B", "B", "B", "N", "N", "N", "N", "B", "B", "B", "B", "N", "N", "N", "N", "B", "B", "B", "B", "N", "N", "N", "N", "B", "B", "B", "B", "N", "N", "B", "N", "B", "B", "B", "N", "B", "B", "B", "N", "N", "N", "N", "B", "N", "N", "B", "B", "N", "B", "B", "N", "B", "B", "B", "B", "N", "N", "N", "N", "Nb", "Nb", "Nb", "Nb", "Ge", "Ge", "Nb", "Nb", "Nb", "Nb", "Nb", "Nb", "Ge", "Ge", "Nb", "Nb", "Nb", "Nb"], "cartesian_positions_angstrom": [[3.832, 0.023, -13.706], [1.276, 1.97, -13.644], [1.277, 6.282, -12.847], [3.83, 2.879, -12.783], [3.837, 5.556, -11.605], [1.276, 3.676, -11.52], [2.551, 0.92, -11.226], [-0.002, 0.922, -11.228], [5.093, 6.315, -9.622], [2.556, 6.317, -9.623], [2.522, 2.651, -9.6], [0.017, 2.654, -9.602], [1.271, 5.481, -9.575], [3.827, 1.862, -9.485], [1.269, 1.823, -9.434], [3.824, 5.505, -9.389], [1.271, 4.507, -8.337], [0.002, 3.606, -8.323], [2.541, 3.607, -8.324], [3.826, 4.483, -8.298], [5.095, -0.003, -8.277], [2.557, -0.002, -8.273], [3.827, 0.896, -8.26], [1.269, 0.86, -8.245], [5.098, 6.305, -7.024], [2.554, 6.304, -7.019], [5.112, 2.703, -7.022], [1.272, 5.412, -7.016], [2.548, 2.705, -7.024], [3.826, 5.404, -6.99], [3.83, 1.805, -6.987], [1.276, 1.797, -6.984], [1.276, 4.517, -5.75], [2.546, 3.613, -5.74], [0.004, 3.616, -5.74], [2.553, -0.006, -5.729], [5.109, -0.007, -5.729], [3.828, 4.506, -5.743], [1.276, 0.894, -5.733], [3.829, 0.894, -5.734], [1.28, 5.417, -4.462], [5.115, 6.319, -4.467], [2.552, 6.32, -4.468], [5.106, 2.713, -4.472], [3.834, 5.42, -4.461], [2.549, 2.709, -4.472], [3.83, 1.811, -4.46], [1.272, 1.808, -4.457], [3.832, 4.517, -3.194], [3.832, 0.903, -3.194], [1.278, 4.517, -3.194], [1.278, 0.903, -3.194], [0.0, 0.0, -3.194], [0.0, 3.613, -3.194], [2.555, 0.0, -3.194], [2.555, 3.613, -3.194], [0.0, 6.323, -1.916], [0.0, 2.71, -1.916], [2.555, 6.323, -1.916], [2.555, 2.71, -1.916], [1.278, 1.807, -1.916], [1.278, 5.42, -1.916], [3.832, 1.807, -1.916], [3.832, 5.42, -1.916], [1.278, 0.903, -0.639], [1.278, 4.517, -0.639], [3.832, 0.903, -0.639], [3.832, 4.517, -0.639], [2.555, 3.613, -0.639], [2.555, 7.227, -0.639], [5.11, 3.613, -0.639], [5.11, 7.227, -0.639], [2.555, 2.71, 0.639], [2.555, 6.323, 0.639], [0.0, 2.71, 0.639], [0.0, 6.323, 0.639], [3.832, 5.42, 0.639], [3.832, 1.807, 0.639], [1.278, 5.42, 0.639], [1.278, 1.807, 0.639], [3.832, 4.517, 1.916], [3.832, 0.903, 1.916], [1.278, 4.517, 1.916], [1.278, 0.903, 1.916], [0.0, 0.0, 1.916], [0.0, 3.613, 1.916], [2.555, 0.0, 1.916], [2.555, 3.613, 1.916], [0.0, 6.323, 3.194], [0.0, 2.71, 3.194], [2.555, 6.323, 3.194], [2.555, 2.71, 3.194], [1.278, 1.807, 3.194], [1.278, 5.42, 3.194], [3.832, 1.807, 3.194], [3.832, 5.42, 3.194], [3.836, 0.896, 4.466], [1.281, 0.896, 4.462], [2.559, -0.011, 4.464], [1.283, 4.506, 4.465], [0.005, -0.011, 4.462], [2.566, 3.61, 4.462], [5.113, 3.607, 4.467], [3.839, 4.511, 4.475], [3.833, 1.804, 5.716], [1.289, 1.81, 5.72], [1.285, 5.398, 5.724], [2.565, 2.721, 5.758], [5.11, 2.702, 5.753], [0.008, 6.295, 5.751], [2.559, 6.3, 5.759], [3.839, 5.401, 5.752], [3.837, 0.865, 6.977], [1.284, 0.895, 6.991], [0.013, -0.008, 7.005], [2.554, -0.008, 7.015], [1.284, 4.479, 7.038], [5.109, 3.6, 7.056], [2.569, 3.602, 7.069], [3.838, 4.505, 7.082], [1.29, 5.505, 8.127], [3.838, 1.82, 8.17], [1.283, 1.86, 8.218], [3.846, 5.481, 8.324], [5.089, 2.65, 8.333], [2.585, 2.645, 8.337], [0.02, 6.315, 8.35], [2.56, 6.312, 8.358], [2.565, 0.919, 9.958], [0.008, 0.919, 9.959], [3.845, 3.676, 10.258], [1.282, 5.554, 10.337], [1.284, 2.881, 11.514], [3.838, 6.284, 11.582], [3.837, 1.964, 12.381], [1.284, 0.024, 12.445], [0.005, 4.573, 13.299], [2.559, 4.572, 13.301], [3.838, 0.074, 14.262], [1.283, 1.881, 14.256], [1.281, 6.38, 15.164], [3.836, 2.769, 15.17], [3.837, 5.494, 16.076], [1.282, 3.686, 16.073], [0.002, 0.957, 17.032], [2.56, 0.958, 17.033]]}, "structure_relaxed_in_r2scan": {"lattice_angstrom": [[5.11, 0.0, 0.0], [0.0, 7.227, 0.0], [0.005, 3.621, 31.573]], "species": ["Nb", "Nb", "Ge", "Ge", "Nb", "Nb", "Nb", "Nb", "N", "N", "N", "N", "B", "B", "B", "B", "N", "B", "B", "N", "B", "B", "N", "N", "N", "N", "N", "B", "N", "B", "B", "B", "N", "B", "B", "B", "B", "N", "N", "N", "B", "N", "N", "N", "B", "N", "B", "B", "N", "N", "N", "N", "B", "B", "B", "B", "N", "N", "N", "N", "B", "B", "B", "B", "N", "N", "N", "N", "B", "B", "B", "B", "N", "N", "N", "N", "B", "B", "B", "B", "N", "N", "N", "N", "B", "B", "B", "B", "N", "N", "N", "N", "B", "B", "B", "B", "N", "N", "B", "N", "B", "B", "B", "N", "B", "B", "B", "N", "N", "N", "N", "B", "N", "N", "B", "B", "N", "B", "B", "N", "B", "B", "B", "B", "N", "N", "N", "N", "Nb", "Nb", "Nb", "Nb", "Ge", "Ge", "Nb", "Nb", "Nb", "Nb", "Nb", "Nb", "Ge", "Ge", "Nb", "Nb", "Nb", "Nb"], "cartesian_positions_angstrom": [[3.831, -0.028, -13.691], [1.276, 1.931, -13.655], [1.276, 6.258, -12.892], [3.831, 2.851, -12.818], [3.832, 5.543, -11.613], [1.276, 3.679, -11.549], [2.558, 0.918, -11.217], [-0.005, 0.919, -11.217], [5.106, 6.327, -9.638], [2.562, 6.326, -9.635], [2.53, 2.667, -9.623], [0.022, 2.667, -9.622], [1.279, 5.454, -9.648], [3.831, 1.882, -9.487], [1.277, 1.848, -9.454], [3.835, 5.534, -9.405], [1.277, 4.512, -8.345], [0.016, 3.615, -8.344], [2.541, 3.618, -8.347], [3.835, 4.493, -8.324], [5.105, 0.004, -8.315], [2.557, 0.004, -8.315], [3.831, 0.906, -8.275], [1.276, 0.881, -8.268], [5.107, 6.308, -7.035], [2.558, 6.305, -7.036], [5.111, 2.708, -7.034], [1.276, 5.408, -7.045], [2.556, 2.711, -7.035], [3.834, 5.409, -7.014], [3.834, 1.805, -7.007], [1.278, 1.807, -7.012], [1.276, 4.517, -5.754], [2.551, 3.613, -5.756], [0.001, 3.613, -5.756], [2.553, -0.003, -5.75], [5.116, -0.003, -5.75], [3.83, 4.511, -5.752], [1.279, 0.907, -5.744], [3.836, 0.898, -5.734], [1.278, 5.414, -4.469], [5.112, 6.32, -4.473], [2.552, 6.32, -4.473], [5.109, 2.712, -4.473], [3.831, 5.416, -4.472], [2.556, 2.711, -4.474], [3.834, 1.805, -4.465], [1.277, 1.805, -4.467], [3.832, 4.517, -3.194], [3.832, 0.903, -3.194], [1.278, 4.517, -3.194], [1.278, 0.903, -3.194], [0.0, 0.0, -3.194], [0.0, 3.613, -3.194], [2.555, 0.0, -3.194], [2.555, 3.613, -3.194], [0.0, 6.323, -1.916], [0.0, 2.71, -1.916], [2.555, 6.323, -1.916], [2.555, 2.71, -1.916], [1.278, 1.807, -1.916], [1.278, 5.42, -1.916], [3.832, 1.807, -1.916], [3.832, 5.42, -1.916], [1.278, 0.903, -0.639], [1.278, 4.517, -0.639], [3.832, 0.903, -0.639], [3.832, 4.517, -0.639], [2.555, 3.613, -0.639], [2.555, 7.227, -0.639], [5.11, 3.613, -0.639], [5.11, 7.227, -0.639], [2.555, 2.71, 0.639], [2.555, 6.323, 0.639], [0.0, 2.71, 0.639], [0.0, 6.323, 0.639], [3.832, 5.42, 0.639], [3.832, 1.807, 0.639], [1.278, 5.42, 0.639], [1.278, 1.807, 0.639], [3.832, 4.517, 1.916], [3.832, 0.903, 1.916], [1.278, 4.517, 1.916], [1.278, 0.903, 1.916], [0.0, 0.0, 1.916], [0.0, 3.613, 1.916], [2.555, 0.0, 1.916], [2.555, 3.613, 1.916], [0.0, 6.323, 3.194], [0.0, 2.71, 3.194], [2.555, 6.323, 3.194], [2.555, 2.71, 3.194], [1.278, 1.807, 3.194], [1.278, 5.42, 3.194], [3.832, 1.807, 3.194], [3.832, 5.42, 3.194], [3.83, 0.897, 4.463], [1.28, 0.899, 4.46], [2.553, -0.009, 4.471], [1.279, 4.516, 4.479], [0.002, -0.006, 4.468], [2.562, 3.611, 4.478], [5.104, 3.616, 4.472], [3.833, 4.522, 4.482], [3.839, 1.801, 5.731], [1.282, 1.81, 5.73], [1.276, 5.42, 5.742], [2.566, 2.707, 5.758], [5.11, 2.715, 5.752], [0.002, 6.318, 5.758], [2.552, 6.314, 5.758], [3.834, 5.418, 5.771], [3.831, 0.881, 6.987], [1.28, 0.912, 7.0], [0.004, 0.013, 7.037], [2.552, 0.009, 7.038], [1.281, 4.496, 7.046], [5.099, 3.62, 7.064], [2.574, 3.62, 7.065], [3.838, 4.514, 7.065], [1.275, 5.537, 8.125], [3.831, 1.847, 8.172], [1.278, 1.89, 8.209], [3.832, 5.454, 8.37], [5.081, 2.671, 8.339], [2.582, 2.671, 8.342], [0.003, 6.331, 8.356], [2.549, 6.328, 8.357], [2.551, 0.922, 9.938], [0.005, 0.923, 9.938], [3.834, 3.683, 10.268], [1.279, 5.548, 10.335], [1.28, 2.858, 11.538], [3.834, 6.265, 11.613], [3.834, 1.938, 12.375], [1.28, -0.021, 12.412], [-0.004, 4.537, 13.327], [2.564, 4.537, 13.328], [3.836, 0.046, 14.258], [1.281, 1.838, 14.223], [1.281, 6.352, 15.149], [3.836, 2.738, 15.144], [3.836, 5.452, 16.07], [1.281, 3.659, 16.036], [0.011, 0.924, 16.966], [2.552, 0.923, 16.966]]}}], "notes_on_the_results": {"notes": ["the search could add or remove atoms at the chemical potentials given, as if from a reservoir, and the interface energy includes what that gained; had the two crystals been their only source, with pure elements left over, the same cells would give 3.53 J/m², or less if those elements reacted in turn"]}, "run_times": ["structure search with the learned potential PET-MAD (146 atoms): 616 s on 16 vCPUs (Intel Xeon).", "r²SCAN relaxation in our DFT code (146 atoms): 146 s on 16 vCPUs (AMD EPYC).", "r²SCAN single point in our DFT code (146 atoms): 265 s on 16 vCPUs (AMD EPYC)."]}